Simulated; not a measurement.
{"formula": "SrFeP2O7", "space_group": "P2_1/c", "property": "a calculation that gave no result", "of": {"calculation": "magnetocrystalline anisotropy", "settings": {"functional": "r2SCAN", "self-consistent": false}}, "method": {"name": "magnetocrystalline anisotropy, for the crystal as relaxed in r²SCAN+U (U = 2.5 eV on Fe)", "program": "dft"}, "notes": ["The remaining notes are on the crystal's structure and ground state.", "In our tests on oxides, the gap in r²SCAN with a U missed measured ones by 0.5 eV on average, and was about as often too wide as too narrow.", "r²SCAN+U can choose the wrong magnetic order, or give one to a crystal that really has none."], "structure": {"cell": {"a": 5.378, "b": 8.264, "c": 13.79, "beta": 112.6}, "sites": [["Sr", "4e", 0.0644, 0.161, 0.2782], ["Fe", "4e", 0.4262, 0.1498, 0.6055], ["P", "4e", 0.2056, 0.6995, 0.0188], ["P", "4e", 0.4129, 0.5366, 0.6644], ["O", "4e", 0.0615, 0.1687, 0.4703], ["O", "4e", 0.1985, 0.6839, 0.9078], ["O", "4e", 0.2819, 0.6197, 0.7318], ["O", "4e", 0.2857, 0.0602, 0.7943], ["O", "4e", 0.2865, 0.6144, 0.5489], ["O", "4e", 0.3266, 0.1397, 0.151], ["O", "4e", 0.4322, 0.5976, 0.0977]], "relaxed_in": "r²SCAN+U (U = 2.5 eV on Fe)", "starting_structure": "a measured one from the Crystallography Open Database"}, "ground_state": {"method": "r²SCAN+U", "program": "dft", "energy_above_hull_meV_per_atom": 0, "magnetic_order": "antiferromagnetic"}, "notes_on_the_results": {"notes": ["The anisotropy is not settled, since the spins' response to spin–orbit coupling comes out unstable. An unstable response may be the method's fault, or the calculated collinear order may be no minimum."]}, "run_times": {"this_calculation": ["r²SCAN single point with force-theorem magnetic anisotropy, stopped by an error, 3 runs (44 atoms, 24 k-points, spin-polarised): 2.9 to 4.8 min each on 16 vCPUs (AMD EPYC), summing to 11 min."]}}